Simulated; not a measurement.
{"formula": "Rb2Te2", "space_group": "P-62m", "property": "Bader charges", "method": {"name": "r²SCAN+rVV10, with Bader's analysis of the density", "program": "our DFT code", "known_error": "In our tests on over 100 crystals, our DFT code's and VASP's mean charges of an element differed by 0.01 e in the median, and by about 0.3 e at most, in perchlorates, where our DFT code's match a calculation with all the electrons."}, "notes": ["A Bader charge is not an oxidation state: in a salt it's usually smaller, and in an alloy it also counts how the atoms share the space.", "Our own script averages the atoms' charges, and gives any maximum of the density on a bond between two like atoms of a non-metal or metalloid to those atoms.", "The values leave out spin–orbit coupling.", "The remaining notes are on the crystal's structure and ground state.", "A real form can lie above another if it is made at high pressure or temperature. DFT can also misrank two forms, as r²SCAN puts rutile above anatase, and hcp Co above bcc.", "Without spin–orbit coupling, a narrow gap in r²SCAN+rVV10 of a compound of Sb, Te, Hg or Tl can be too wide as well as too narrow.", "With spin–orbit coupling a gap in r²SCAN+rVV10 is usually too narrow, so it needn't be nearer the real one than the gap without."], "caution": "The crystal's structure or ground state is in some doubt; see the notes after the results.", "structure": {"cell": {"a": 9.911, "c": 6.579}, "sites": [["Rb", "3f", 0.3192, 0, 0], ["Rb", "3g", 0.6531, 0, 0.5], ["Te", "2e", 0, 0, 0.2876], ["Te", "4h", "1/3", "2/3", 0.2135]], "relaxed_in": "r²SCAN+rVV10", "starting_structure": "a calculated one from the Materials Project"}, "values": {"mean_charges_e": {"Rb": 0.78, "Te": -0.78}, "mean_basin_volumes_Å3": {"Rb": 31.7, "Te": 55.9}}, "ground_state": {"method": "r²SCAN+rVV10", "program": "our DFT code", "energy_above_hull_meV_per_atom": 31, "magnetic_order": "none"}, "notes_on_the_results": {"notes": ["The basins leave out 6% of the cell, where the density is under 0.001 electrons per bohr³.", "The remaining notes are on the crystal's structure and ground state.", "The crystal lies 31 meV per atom above another structure of this formula, one from the Materials Project in space group Pbam."]}, "run_times": {"this_property": ["Our DFT code, r²SCAN+rVV10 single point with Bader charges (12 atoms, 96 k-points): 40 s on 4 vCPUs (AMD EPYC)."]}}